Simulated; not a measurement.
{"formula": "CsSiH5", "space_group": "Imma", "property": "effective masses", "method": {"name": "r²SCAN without spin–orbit coupling or phonons, as the bare bands' conductivity masses, averaged over each edge's carriers at 300 K", "program": "The DFT code and BoltzTraP2 26.3.1", "known_error": "In our tests against HSE06 with spin–orbit coupling, r²SCAN's mean masses were 8% off for the electrons of 12 semiconductors and 13% off for the holes of nine, which were mostly too light."}, "notes": ["A carrier's mass is the harmonic mean over directions.", "The distance to the next band is the least at one k-point, among the states within 0.1 eV of the edge.", "Coordinates of k are in the reciprocal axes of the conventional cell.", "The remaining notes are on the crystal's structure and ground state.", "The gap in r²SCAN is typically 20 to 30% too narrow, by our tests."], "structure": {"cell": {"a": 5.283, "b": 10.068, "c": 7.841}, "sites": [["Cs", "4a", 0, 0, 0], ["Si", "4e", 0, 0.25, 0.4045], ["H", "4c", 0.25, 0.25, 0.25], ["H", "8h", 0, 0.0983, 0.3736], ["H", "8i", 0.2154, 0.25, 0.5375]], "relaxed_in": "r²SCAN", "starting_structure": "a calculated one from the Alexandria database"}, "values": {"electron_mass_mₑ": 0.46, "electron_masses_by_direction_mₑ": {"along a": 0.36, "along b": 0.45, "along c": 0.63}, "electron_density_of_states_mass_mₑ": 0.46, "effective_density_of_conduction_states_at_300_K_per_cm3": 7.8e+18, "conduction_bottom_at": "zone-boundary point k = (0, 1, 0)", "distance_to_the_next_conduction_band_eV": 1.74, "hole_mass_mₑ": 1.6, "hole_masses_by_direction_mₑ": {"along c": 1.3, "along b": 1.6, "along a": 2.3}, "hole_density_of_states_mass_mₑ": 2.6, "effective_density_of_valence_states_at_300_K_per_cm3": 1e+20, "valence_top_at": "near k = (0.53, 0, 0)", "distance_to_the_next_valence_band_eV": 0.24}, "ground_state": {"method": "r²SCAN", "program": "dft", "energy_above_hull_meV_per_atom": 45, "magnetic_order": "none"}, "run_times": {"this_property": ["r²SCAN single point with band energies, 3 runs (14 atoms, 45 k-points): from 8 s (bands at 1 k-point) to 11 s (bands at 54 k-points) on 4 vCPUs (Intel Xeon), summing to 28 s.", "r²SCAN single point with band energies, 4 runs (14 atoms, 45 k-points): from 4 s to 11 s (both of those: bands at 320 k-points) on 16 vCPUs, summing to 32 s.", "BoltzTraP2, band interpolation and Boltzmann transport (14 atoms, 3 bands, 585 irreducible k-points): 25 s on 4 vCPUs (AMD EPYC).", "Together these used 12 vCPU-minutes."]}}